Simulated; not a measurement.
{"formula": "YPd5In2", "space_group": "I4/mmm", "property": "relaxed structure and formation energy", "method": {"name": "r²SCAN", "program": "dft", "known_error": "On alloys and other crystals with few anions or none in our tests, it missed measured formation enthalpies by 0.05 eV per atom and volumes by 1.5% on average. Its competing phases and elements may have used any of our builds. Put on one zero, their energies agreed within 0.13 meV per atom in nine of ten, but about one magnetic run in fifty ended in another state."}, "notes": ["A learned potential took the relaxation's first steps, and DFT finished it. No distortion of lower symmetry was looked for, except any that an order of spins or orbitals brings, so the crystal may be unstable against one.", "The hull is built from a list of measured and predicted phases of these elements, in the same method. Most of those were relaxed by a learned potential and then loosely by DFT, which in a few left the potential's cell as it was.", "In our tests the cohesive energies of 22 transition metals missed by 0.4 eV per atom on average, and a compound carries its elements' errors in proportion.", "The states at the Fermi level are averaged over about 0.1 eV.", "A label such as Pd1 counts that element's sites, in the structure's order.", "The formation energy is relative to hcp Y (ferromagnetic in r²SCAN, unlike the real metal; the moments lower that metal by about 40 meV per Y atom), fcc Pd (ferromagnetic in r²SCAN, unlike the real metal; the moments lower that metal by about 10 meV per Pd atom) and tetragonal In.", "Our list of phases has no other structure of this formula, so none was compared."], "values": {"formation_energy_eV_per_atom": -0.716, "energy_above_hull_meV_per_atom": 21, "cohesive_energy_eV_per_atom": 4.39, "band_gap_eV": 0.0, "states_at_fermi_level_per_eV_per_atom": 0.28, "unenhanced_sommerfeld_coefficient_mJ_per_K2_per_mol_of_atoms": 0.67, "density_g_per_cm3": 10.17, "volume_Å3_per_atom": 17.37, "magnetic_order": "none", "dimensions_of_bonding": 3, "is_polar": false, "nearest_neighbours_Å": {"Pd–In": 2.76, "Pd–Pd": 2.93, "Y–Pd": 2.93}, "neighbours": {"Y": "12 Pd (8 at 2.93 and 4 at 3.01 Å) [cuboctahedron]", "Pd1": "8 Pd at 2.93 Å and 4 Y at 3.01 Å [cuboctahedron]", "Pd2": "4 In (2 at 2.76 and 2 at 2.85 Å), 2 Y at 2.93 Å and 6 Pd (2 at 2.93 and 4 at 3.01 Å) [cuboctahedron]", "In": "8 Pd (4 at 2.76 and 4 at 2.85 Å) and 4 In at 3.01 Å [cuboctahedron]"}, "shortest_distances_of_other_pairs_Å": {"Y–In": 3.92}, "lowest_mixture_of_other_formulas": [{"formula": "Pd13In9", "space_group": "P-3m1", "share_of_atoms": 0.423, "formation_energy_eV_per_atom": -0.588, "structure_is_by_analogy": true}, {"formula": "YPd3", "space_group": "Pm-3m", "share_of_atoms": 0.346, "formation_energy_eV_per_atom": -0.883, "structure_is_from": "the Materials Project"}, {"formula": "YPd3In2", "space_group": "Pnma", "share_of_atoms": 0.231, "formation_energy_eV_per_atom": -0.791, "structure_is_by_analogy": true}], "energy_above_that_mixture_meV_per_atom": 21}, "structure": {"cell": {"a": 4.25, "c": 15.381}, "sites": [["Y", "2a", 0, 0, 0], ["Pd", "2b", 0, 0, 0.5], ["Pd", "8g", 0, 0.5, 0.1312], ["In", "4e", 0, 0, 0.2547]], "relaxed_in": "r²SCAN", "before_relaxation": {"source": "a calculated one from the Alexandria database", "space_group": "I4/mmm", "cell": {"a": 4.288, "c": 15.53}, "sites": [["Y", "2a", 0, 0, 0], ["Pd", "2b", 0, 0, 0.5], ["Pd", "8g", 0, 0.5, 0.1308], ["In", "4e", 0, 0, 0.2547]]}}, "notes_on_the_results": {"notes": ["The relaxed crystal is itself among the listed phases, one built by analogy with a form of YPd₅Al₂.", "No lower state came from starting with parallel spins."]}, "run_times": {"relaxation_and_ground_state": ["The learned potential PET-MAD, first guess at the structure, which DFT may not use (8 atoms): 12 s on 4 vCPUs (AMD EPYC).", "r²SCAN single point, 5 runs (8 atoms): from 7 s (243 k-points, light settings) to 17 s (800 k-points) on 4 vCPUs (AMD EPYC), summing to 53 s.", "r²SCAN relaxation (8 atoms, 288 k-points, 5 steps): 15 s on 4 vCPUs (AMD EPYC).", "r²SCAN relaxation (8 atoms, 800 k-points, 4 steps): 11 s on 16 vCPUs (AMD EPYC).", "r²SCAN single point with band energies (8 atoms, 400 k-points, bands at 172 k-points): 9 s on 16 vCPUs (AMD EPYC).", "Together these used 11 vCPU-minutes."]}}